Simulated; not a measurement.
{"material": "amorphous Ge₃₇Sb₁₄Te₄₉", "nominal_atomic_percent": {"Ge": 37.0, "Sb": 14.0, "Te": 49.0}, "how_its_cells_were_made": "A learned potential (a NEP) cooled 6 melts of about 100 atoms (starting temperature 1200 K) at 0.7 to 2.1 K/ps, under 0.3 GPa, and another, PET-MAD, annealed them. VASP, in r²SCAN+rVV10 without spin, then relaxed each glass's atoms and volume at 0 K. The melts were cooled under a load, which was chosen to bring six trial glasses near their measured densities. So fast a quench leaves more disorder than a real glass has, and the composition may really crystallise or unmix.", "cell": "Number 2 of 6. One cell's values scatter about the glass's.", "atoms_in_the_cell": {"Ge": 37, "Sb": 14, "Te": 49}, "structure": {"method": "A learned potential's quench, last relaxed in r²SCAN+rVV10 by our DFT code.", "cubic_cell_side_angstrom": 14.671, "positions_angstrom": {"Ge": [[11.22, 1.25, 6.31], [6.95, 2.68, 2.98], [8.64, 11.25, 12.62], [8.03, 11.41, 4.86], [13.87, 10.83, 4.67], [9.95, 12.75, 5.74], [0.99, 11.87, 11.76], [4.39, 13.69, 11.91], [0.43, 14.23, 12.75], [11.95, 10.88, 11.59], [3.81, 1.83, 9.01], [7.63, 1.84, 7.65], [9.28, 9.81, 3.46], [13.35, 7.51, 11.11], [12.28, 2.2, 11.74], [5.27, 11.8, 13.42], [4.12, 2.52, 5.2], [1.39, 9.85, 13.14], [8.7, 7.63, 6.76], [5.42, 6.35, 11.01], [0.05, 1.68, 1.24], [14.59, 13.19, 3.95], [10.98, 5.35, 3.66], [10.6, 4.23, 9.03], [12.02, 8.82, 13.02], [8.47, 7.61, 12.69], [2.19, 4.08, 2.66], [5.98, 7.41, 13.25], [10.4, 8.94, 5.5], [1.21, 13.28, 8.36], [8.1, 3.75, 11.64], [12.99, 0.76, 9.42], [8.06, 7.94, 2.16], [0.49, 0.88, 4.99], [3.96, 7.95, 0.58], [8.43, 5.27, 0.89], [0.28, 6.63, 0.0]], "Sb": [[0.34, 4.34, 9.87], [2.91, 5.99, 8.08], [13.24, 8.74, 2.69], [5.8, 2.71, 12.73], [4.9, 12.39, 6.95], [9.74, 9.3, 14.38], [0.27, 4.74, 4.44], [8.84, 8.15, 10.02], [4.76, 4.49, 3.32], [8.11, 14.07, 1.09], [3.3, 10.62, 5.22], [5.93, 13.08, 4.34], [5.13, 6.78, 4.99], [11.65, 14.0, 0.37]], "Te": [[5.84, 4.95, 14.56], [11.32, 11.05, 2.39], [11.43, 6.71, 1.34], [9.69, 14.23, 7.87], [5.89, 0.43, 10.21], [13.03, 3.19, 8.14], [12.2, 13.43, 12.3], [9.77, 1.98, 10.58], [8.38, 6.27, 4.33], [3.89, 4.17, 11.18], [9.76, 11.09, 10.18], [3.27, 10.64, 0.16], [2.41, 1.42, 2.76], [5.31, 3.53, 7.41], [7.09, 0.92, 5.07], [9.49, 3.54, 6.59], [9.69, 5.23, 13.15], [13.82, 10.1, 14.53], [11.42, 7.43, 9.18], [12.42, 7.31, 5.16], [12.04, 2.11, 14.51], [3.0, 0.4, 13.54], [2.44, 12.52, 3.33], [9.32, 2.81, 1.74], [1.67, 7.66, 2.16], [11.82, 10.96, 6.54], [14.33, 13.45, 1.27], [7.53, 5.36, 9.64], [14.01, 10.88, 9.95], [6.38, 10.29, 11.59], [3.14, 14.61, 6.88], [7.08, 9.79, 6.7], [0.2, 6.86, 8.6], [13.35, 4.84, 12.11], [0.97, 10.74, 6.75], [4.53, 8.03, 9.22], [13.61, 14.18, 7.06], [0.86, 0.8, 10.35], [1.99, 7.38, 12.62], [1.45, 4.14, 0.18], [8.32, 13.93, 12.95], [5.46, 8.73, 2.92], [3.19, 11.96, 10.33], [1.71, 3.28, 6.4], [13.35, 2.45, 3.57], [5.75, 0.93, 1.34], [6.74, 11.55, 0.98], [10.86, 14.45, 4.02], [2.36, 7.13, 5.54]]}}, "density": {"method": "The volume that VASP's r²SCAN+rVV10 gave after the learned potential's quench.", "known_error": "It was about 4% under the measured density in 32 chalcogenide glasses and films.", "g_per_cm3": 5.6}, "thermal_conductivity": {"method": "Calculated by the harmonic theory of Allen and Feldman, in r²SCAN+rVV10 without spin, by our plane-wave PAW DFT code. That relaxed the cell's atoms again at its volume, to 0.003 eV/Å, and found its force constants by perturbation theory, at 300 eV and Γ. They were interpolated to 4×4×4 wavevectors. The long-ranged forces of the Born charges are left out in this cell, where the filled and empty levels at that k-point, which may be a defect's, lie within 0.5 eV, and the levels there are smeared by 0.05 eV. A mode's diffusivity sums its couplings to the others by the heat flux, and we gave that sum's delta function a Gaussian's standard deviation of 0.31 meV, which is four spacings of the lower half of the modes. The modes have Bose–Einstein statistics, and the structure is frozen at every temperature. Anharmonicity, the long free paths of sound waves, any electrons' heat and a film's interfaces are left out.", "known_error": "It usually reads low, and it failed its check on changes. For about 35 chalcogenide glasses and films at room temperature, it gave a median of about 0.75 of the measured value, and 0.6 to 1.15 for eight in ten. Most bulk selenides read about 0.7, as did Ge₂Sb₂Te₅, the best-measured film, while one laboratory's films and two Te-rich glasses mostly read high. It followed the changes among bulk Ge–Ga–Se glasses, but among like tellurides it did worse than assuming none. Other temperatures are unchecked, and many such glasses soften or crystallise below 600 K.", "at_300_k_w_per_m_k": 0.158, "along_x_y_and_z_at_300_k_w_per_m_k": [0.181, 0.154, 0.141], "by_temperature_w_per_m_k": {"100 K": 0.147, "150 K": 0.154, "200 K": 0.156, "250 K": 0.158, "300 K": 0.158, "400 K": 0.159, "500 K": 0.16, "600 K": 0.16}}, "notes_on_the_results": {"remarks": ["3 of the 6 melts showed Bragg peaks at first, and ended amorphous only when cooled again, faster."]}, "run_times": ["r²SCAN+rVV10 relaxation, perturbation theory and Allen–Feldman sums in our DFT code (100 atoms): 1,022 s on 16 vCPUs (AMD EPYC)."]}